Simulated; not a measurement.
{"formula": "C12H36Cl3CrO6S6", "space_group": "R-3", "property": "magnetic ground state among collinear orders", "method": {"name": "r²SCAN+rVV10", "program": "dft", "known_error": "On insulators without a U in our tests, it told rightly whether a magnet has a net moment or is an antiferromagnet in 124 of 135, missed measured ordered moments by 0.4 μB on average, and gave an order to 9 of 22 that really have none. Its competing phases and elements may have used any of our builds. Put on one zero, their energies agreed within 0.13 meV per atom in nine of ten, but about one magnetic run in fifty ended in another state."}, "notes": ["The moments are spins alone, and a site's is that within a sphere whose radius is about 0.4 of its atom's shortest bond.", "Without a U, the gap in r²SCAN+rVV10 of a compound with moments on an open d shell can be several times too narrow."], "caution": "Some of these results are doubtful; see the notes after them.", "values": {"magnetic_order": "ferromagnetic", "kind_of_order_is_decided_in_this_method": false, "net_moment_μB_per_formula_unit": 3.0, "magnetisation_T": 0.053, "site_moments_μB": {"Cr": 2.43}}, "structure": {"cell": {"a": 10.494, "c": 20.639}, "sites": [["Cr", "3a", 0, 0, 0], ["H", "18f", 0.0175, 0.2544, 0.6809], ["H", "18f", 0.0147, 0.8047, 0.1871], ["H", "18f", 0.0429, 0.6275, 0.4833], ["H", "18f", 0.0488, 0.4368, 0.9588], ["H", "18f", 0.0345, 0.2602, 0.4925], ["H", "18f", 0.0448, 0.8539, 0.3909], ["C", "18f", 0.0153, 0.7474, 0.3693], ["C", "18f", 0.0235, 0.7247, 0.1561], ["O", "18f", 0.0416, 0.1725, 0.9463], ["S", "18f", 0.0543, 0.5801, 0.7456], ["Cl", "3b", 0, 0, 0.5], ["Cl", "6c", 0, 0, 0.2501]], "relaxed_in": "r²SCAN+rVV10", "starting_structure": "a measured one from the Crystallography Open Database"}, "ground_state": {"method": "r²SCAN+rVV10", "program": "dft", "energy_above_hull_meV_per_atom": 128}, "notes_on_the_results": {"notes": ["The magnetic order is undecided, since the lowest states are too close to rank with confidence. One of them has opposed spins and no net moment, and the values are for another. The spins lie 9.2 Å or more apart and hardly couple, so they would be paramagnetic at all but the lowest temperatures.", "This is the lowest state found from five collinear starts. With the full k-points, and relaxed only where that promised a gain, the best other state, in which the share of Cr–Cr pairs that are opposed is all at 9.17 Å, lies within 0.1 meV per Cr of it.", "Other spin states of Cr were relaxed from the one that is given, of a net 3 μB per Cr, with any net moment held. They kept its symmetry, so another distortion could lower them. The state of 1 μB lies 1243 meV per Cr higher."]}}